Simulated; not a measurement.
{"formula": "GaAlAsP", "space_group": "R3m", "property": "dielectric response", "method": {"name": "r²SCAN perturbation theory, at 0 K", "program": "dft", "known_error": "In our tests against measurements, in r²SCAN, electronic permittivities of main-group and closed-shell compounds were typically 4% too high (65 crystals), and static ones under 20 were 4% off (85, mostly measured at room temperature)."}, "notes": ["The indices and the reflectance, at normal incidence, hold well below the gap and above the vibrations, and the polarisability is by Clausius and Mossotti's relation. A single permittivity is a mean over directions, and the single index and the reflectance follow from the mean electronic permittivity. The principal indices are listed lowest first, and the birefringence is their spread.", "Tensors have x along a and y in the plane of a and b, and a Born tensor is that of the atom at its site's listed position, with a row for each direction of the field.", "The listed frequencies are harmonic, at Γ and transverse, with each degenerate set given once. Stability away from Γ wasn't calculated.", "The static permittivity is for a cell that keeps its shape, so it leaves out any part from a piezoelectric strain.", "The remaining notes are on the crystal's structure and ground state.", "The gap in r²SCAN is typically 20 to 30% too narrow, by our tests."], "caution": "Some of these results are doubtful; see the notes after them.", "structure": {"cell": {"a": 3.937, "c": 19.294}, "sites": [["Ga", "3a", 0, 0, 0], ["Al", "3a", 0, 0, 0.4957], ["As", "3a", 0, 0, 0.8729], ["P", "3a", 0, 0, 0.3728]], "relaxed_in": "r²SCAN", "starting_structure": "a calculated one from the Alexandria database"}, "values": {"static_permittivity": 11.1, "electronic_permittivity": 8.96, "ionic_permittivity": 2.1, "refractive_index": 2.99, "principal_refractive_indices": [2.99, 2.99, 3.001], "birefringence": 0.011, "reflectance_below_the_gap": 0.249, "electronic_polarisability_Å3_per_formula_unit": 15.0, "static_permittivity_tensor": [[11.0, 0, 0], [0, 11.0, 0], [0, 0, 11.1]], "electronic_permittivity_tensor": [[8.94, 0, 0], [0, 8.94, 0], [0, 0, 9.01]], "born_charges_e": [{"site": "Ga", "mean": 2.27, "tensor": [[2.27, 0, 0], [0, 2.27, 0], [0, 0, 2.25]]}, {"site": "Al", "mean": 2.11, "tensor": [[2.08, 0, 0], [0, 2.08, 0], [0, 0, 2.19]]}, {"site": "As", "mean": -2.09, "tensor": [[-2.06, 0, 0], [0, -2.06, 0], [0, 0, -2.16]]}, {"site": "P", "mean": -2.29, "tensor": [[-2.3, 0, 0], [0, -2.3, 0], [0, 0, -2.27]]}], "infrared_active_frequencies_cm-1": [80, 247, 284, 333, 374, 427], "permittivity_that_each_adds": [0.04, 0.3, 0.01, 0.54, 0.82, 0.4], "other_optical_frequencies_cm-1": [], "highest_polar_longitudinal_frequency_cm-1": 455}, "ground_state": {"method": "r²SCAN", "program": "dft", "energy_above_hull_meV_per_atom": 32, "magnetic_order": "none"}, "notes_on_the_results": {"notes": ["The k-mesh may be coarse for the vibrations. It wasn't refined further, since a small error in their forces would change the static permittivity by under 4%.", "Of the 2.10 that the ions add to the mean permittivity, 0.82 comes from the vibration at 374 cm⁻¹ (kinetic energy 72% Al and 24% As), 0.54 from that at 333 cm⁻¹ (69% P and 27% Ga) and 0.40 from that at 427 cm⁻¹ (58% Al and 41% P). The lowest vibration that adds 0.1 or more is at 247 cm⁻¹ (51% Ga and 48% As), and adds 0.30. The polar vibrations' mean frequency, weighted by what each adds and taken over inverse squares, is 339 cm⁻¹. That leaves out those under 247 cm⁻¹, which together add only 0.04.", "The lowest optical vibration's kinetic energy is 38% Ga, 37% As, 13% P and 12% Al, and the highest one's 58% Al and 41% P."]}, "run_times": {"this_property": ["r²SCAN DFPT Γ-point phonons, permittivity and Born charges with their ground state (4 atoms, 196 k-points, 784-point k-mesh for the density and further k-points of its own for the field's response): 2.4 min on 4 vCPUs (Intel Xeon)."]}}